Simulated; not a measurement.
{"formula": "Nb3V3Sn2", "space_group": "R32", "property": "magnetic ground state among collinear orders", "method": {"name": "r²SCAN", "program": "dft", "known_error": "On metals of V to Ni other than oxides and halides in our tests, it told rightly whether a magnet has a net moment or is an antiferromagnet in 82 of 96, made strong magnets' net moments 14% too large on average, and gave moments to 13 of 22 that have no magnetic order. Its competing phases and elements may have used any of our builds. Put on one zero, their energies agreed within 0.13 meV per atom in nine of ten, but about one magnetic run in fifty ended in another state."}, "notes": ["The moments are spins alone, and a site's is that within a sphere whose radius is about 0.4 of its atom's shortest bond.", "The values with spin–orbit coupling rest on a further run, with no atom moved and the spins started along c. All the others leave it out.", "Moments that are too large can reverse the polarisation's sign, as they do in iron.", "In our tests r²SCAN made most magnetic metals' net moments too large, a few by over half. A weak moment can be several times too large, and even a large one may not be real."], "caution": "Some of these results are doubtful; see the notes after them.", "values": {"magnetic_order": "ferromagnetic", "kind_of_order_is_decided_in_this_method": true, "net_moment_μB_per_formula_unit": 2.44, "magnetisation_T": 0.21, "site_moments_μB": {"Nb": -0.24, "V": 1.0, "Sn": -0.03}, "spin_polarisation_at_fermi_level_percent": -45, "with_spin_orbit": {"sizes_of_spin_moments_μB": {"Nb": 0.24, "V": 1.0}, "net_spin_moment_μB_per_formula_unit": 2.46}, "without_it_on_the_same_k_points": {"sizes_of_spin_moments_μB": {"Nb": 0.24, "V": 1.01}, "net_spin_moment_μB_per_formula_unit": 2.46}, "list_of_orders": [{"order": "parallel spins", "energy_meV_per_magnetic_atom": 0}, {"order": "spins opposed in all of the V–V pairs at 3.08 Å and none at 3.35 Å", "energy_meV_per_magnetic_atom": 9.3}, {"order": "spins opposed in all of the V–V pairs at 3.08 Å and 2/3 at 3.35 Å", "energy_meV_per_magnetic_atom": 9.9}, {"order": "spins opposed in 2/3 of the V–V pairs at 3.08 Å and none at 3.35 Å", "energy_meV_per_magnetic_atom": 16.7}]}, "structure": {"cell": {"a": 7.328, "c": 8.853}, "sites": [["Nb", "9d", 0.2456, 0, 0], ["V", "9e", 0.7358, 0, 0.5], ["Sn", "6c", 0, 0, 0.261]], "relaxed_in": "r²SCAN", "starting_structure": "a calculated one from the Open Quantum Materials Database"}, "ground_state": {"method": "r²SCAN", "program": "dft", "energy_above_hull_meV_per_atom": 42}, "notes_on_the_results": {"notes": ["By their coarse meshes of k-points, the list's energies can be several meV off.", "The polarisation is averaged over about 0.1 eV, and is negative since it favours the minority spin.", "This is the lowest state found from ten collinear starts. The list's distances and energies, per V, are from rougher runs with fewer k-points, on the structure relaxed from parallel spins. With the two compared states relaxed and with the full k-points, the best other state lies 5.4 meV per V higher. The list leaves out further states, from +18.7 up."]}}